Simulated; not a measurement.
{"formula": "Tb", "space_group": "P6_3/mmc", "property": "relaxed structure and ground state", "method": {"name": "rev-vdW-DF2", "program": "VASP 6.6.1", "in_general": "The crystal is relaxed with density functional theory in VASP, a plane-wave PAW code, using rev-vdW-DF2, a nonlocal van der Waals functional, with spin. DFT starts from a learned potential's guess (PET-MAD or PET-OMat) where that lies near the starting structure, and from the starting structure too where the guess goes far. A few collinear magnetic orders are tried wherever a moment survives, and the relaxation keeps the starting symmetry unless such an order lowers it. All this is at 0 K, for perfectly ordered crystals, without zero-point energy, spin–orbit coupling or a Hubbard U. VASP gives the energies, forces and stresses, and our own optimiser moves the atoms and the cell, with the stress corrected for the finite cutoff.", "caveats": ["Holding 4f in the core can leave false steps in formation energy against La and Lu, which keep it in the valence. We haven't measured them in rev-vdW-DF2. A frozen 4f shell overstates the lanthanides' contraction. In our r²SCAN tests against measured cells, insulators' volumes were typically 2% too large with Pr or Nd and 1 to 2% too small with Dy to Tm, against 0.5% too large with Y, La or Lu.", "Our PAW files hold the 4f electrons of Tb in the core, as those of a trivalent ion, so its 4f moments and levels are left out unless a method treats that shell by name."]}, "notes": ["Tb is calculated as trivalent, with its 4f electrons held in the core, so their moment and levels are left out.", "Holding 4f in the core can leave false steps in formation energy against La and Lu, which keep it in the valence. We haven't measured them in rev-vdW-DF2. A frozen 4f shell overstates the lanthanides' contraction. In our r²SCAN tests against measured cells, insulators' volumes were typically 2% too large with Pr or Nd and 1 to 2% too small with Dy to Tm, against 0.5% too large with Y, La or Lu."], "values": {"volume_Å3_per_atom": 30.97, "density_g_per_cm3": 8.52, "formation_energy_eV_per_atom": 0.0, "band_gap_eV": 0.0, "magnetic_order_without_4f_moments": "none"}, "structure": {"cell": {"a": 3.573, "c": 5.603}, "sites": [["Tb", "2c", "1/3", "2/3", 0.25]], "relaxed_in": "rev-vdW-DF2", "starting_structure": "a measured one from the Crystallography Open Database", "before_relaxation": {"space_group": "P6_3/mmc", "cell": {"a": 3.601, "c": 5.694}, "sites": [["Tb", "2c", "1/3", "2/3", 0.25]]}}, "measured": ["Measured at an unlisted temperature: a = 3.601 Å and c = 5.694 Å (Spedding et al., Acta Crystallographica, 1956; COD 9010992). The relaxed volume is 3.1% smaller."], "notes_on_the_results": {"notes": ["Relaxed Tb: space group P6_3/mmc, 2 atoms in the primitive cell, 30.97 Å³ per atom, 8.52 g/cm³", "Neighbours: Tb has 12 Tb (6 at 3.48 and 6 at 3.57 Å) [anticuboctahedron].", "Formation energy: 0.000 eV per atom, from hcp Tb (space group P6_3/mmc).", "Magnetism: no moments. No lower state came from starting with parallel or opposed spins. Tb's 4f moment is left out, since its 4f electrons are held in the core.", "Band gap (rev-vdW-DF2): none, so it is a metal. The density of states at the Fermi level, averaged over about 0.1 eV, is 1.82 per eV per atom."]}, "run_times": {"this_calculation": ["VASP, rev-vdW-DF2 single point, 7 runs (light settings): from 10 s (2 atoms, 847 k-points) to 48 s (4 atoms, 378 k-points, spin-polarised) on 16 vCPUs, summing to 3.2 min.", "The learned potential PET-OMat, finite-difference Hessian to precondition DFT's relaxation, 2 runs (2 atoms): 12 to 14 s each on 4 vCPUs (Intel Xeon).", "VASP, rev-vdW-DF2 relaxation, 2 runs (2 atoms): 37 s (847 k-points, 4 steps) and 62 s (2,250 k-points, 3 steps) on 16 vCPUs (Intel Xeon).", "VASP, rev-vdW-DF2 single point with band energies (2 atoms, 847 k-points, bands at 174 k-points): 32 s on 16 vCPUs (AMD EPYC).", "Together these used 88 vCPU-minutes."]}}